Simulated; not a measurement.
{"formula": "YIrGa3", "space_group": "Pm-3m", "property": "orbital make-up of the electronic states", "method": {"name": "r²SCAN, with Löwdin's projections of the states", "program": "our DFT code", "known_error": "In our tests on 61 crystals, our DFT code and VASP agreed within 0.05 eV on a centre and 1 point on a share nine times in ten, but another choice of orbitals often changes a share by 10 to 60% of itself, and typically moves a centre by 0.1 eV, or by 0.3 for an early metal's d and 0.7 for a metal's p."}, "notes": ["Our DFT code projects the states on free atoms' orbitals, made orthogonal by Löwdin's method, and our own script averages over energy, so counts and shares are approximate.", "A shell's centre is the mean energy of the middle 80% of its filled states, over all its element's atoms, and its marks are the means around their 10% and 90% points. Its count includes its share of the bonds, so a formally empty shell has one too.", "Energies are from the Fermi level, and states are counted down to −12 eV, or −17 for Y 4d, Ga 4s and Ga 4p. A shell may have gaps between its marks, so its centre is a mean and needn't be a level. Weight in a distant band can pull a mark far out, and the centre too.", "Densities of states are of both spins, and are converged to about 5%, except beside narrow peaks and in dips. Those at the Fermi level are averaged over about 0.1 eV, so beside a steep edge they take in its tail.", "The rest of the states lies in shells that aren't named, such as most elements' outer s, or in no orbital, as between the atoms. Most metals' empty p shells aren't projected on, so their neighbours' counts and shares take in part of that weight.", "The d shell of Y is wide enough to take in part of the neighbours' states, so its weight in the filled states and at the Fermi level can be too high.", "These states are calculated without spin–orbit coupling, which would split Ir 5d."], "structure": {"cell": {"a": 6.387}, "sites": [["Y", "3c", 0, 0.5, 0.5], ["Ir", "3d", 0.5, 0, 0], ["Ga", "1b", 0.5, 0.5, 0.5], ["Ga", "8g", 0.2105, 0.2105, 0.2105]], "relaxed_in": "r²SCAN", "starting_structure": "a calculated one from the Alexandria database"}, "values": {"filled_shells": {"Y 4d": {"electrons_per_atom": 2.3, "centre_eV": -3.1, "lower_mark_eV": -7.3, "upper_mark_eV": -0.6}, "Ir 5d": {"electrons_per_atom": 8.0, "centre_eV": -3.21, "lower_mark_eV": -5.4, "upper_mark_eV": -1.5}, "Ga 4s": {"electrons_per_atom": 1.1, "centre_eV": -7.02, "lower_mark_eV": -10.0, "upper_mark_eV": -2.7}, "Ga 4p": {"electrons_per_atom": 2.1, "centre_eV": -3.79, "lower_mark_eV": -8.2, "upper_mark_eV": -1.0}}, "states_at_the_fermi_level_per_eV_per_atom": 0.4, "mean_states_per_eV_per_atom_in_ranges_from_the_fermi_level": {"−1.5 to 0 eV": 0.38, "−0.3 to 0 eV": 0.36, "0 to 0.3 eV": 0.3, "0 to 1.5 eV": 0.32}, "shares_at_the_fermi_level_percent": {"Ga 4p": 34, "Ir 5d": 32, "Y 4d": 24, "Ga 4s": 8, "the rest": 2}, "states_at_the_fermi_level_per_eV_per_atom_of_its_element": {"Y 4d": 0.48, "Ir 5d": 0.63, "Ga 4s": 0.054, "Ga 4p": 0.23}}, "ground_state": {"method": "r²SCAN", "program": "our DFT code", "energy_above_hull_meV_per_atom": 42, "magnetic_order": "none"}, "notes_on_the_results": {"notes": ["Within 1.5 eV of the Fermi level the density of states, per eV and atom and averaged over about 0.1 eV, is highest (0.68) at −1.10 eV. It stays above half of that from −1.43 to −0.83 eV. Within 1.5 eV of the Fermi level it is lowest (0.13) at the upper end of that range."]}, "run_times": {"this_property": ["Our DFT code, r²SCAN single point with density of states (15 atoms, 6×6×6 k-mesh, 11×11×11 k-mesh for the density of states): 15 s on 16 vCPUs (AMD EPYC)."]}}